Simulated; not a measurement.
{"property": "adsorption energy", "adsorbate": "HBr", "adsorbate_name": "hydrogen bromide", "adsorbate_formula": "HBr", "surface": "bare Ru(0001)", "series": ["Adsorption of the hydrides of Ge, As, Se and Br on bare Ru(0001), changing the element", "Adsorption of the hydrogen halides on bare Ru(0001), changing the halogen", "Adsorption of HBr on the close-packed faces of bare metals, changing the metal", "Adsorption of HBr on the metals, nitrides and oxides that meet in selective deposition, changing the surface", "Adsorption of HBr on Ru(0001), changing how the surface is ended"], "definition": "The energy of the slab with one adsorbate, less those of the relaxed clean slab and the free adsorbate, so that a negative one means binding. It has no zero-point, thermal or spin–orbit term.", "method": "Plane-wave PAW DFT, with a dipole correction and Gaussian smearing of 0.2 eV, extrapolated to none. r²SCAN+rVV10 relaxed the slabs at a cutoff of 570 eV with a shifted 2×2 mesh, and their energies are single points with a shifted 3×3 mesh. rev-vdW-DF2, vdW-DF2 and RPBE each relaxed the lowest structure and its references again, with no search of its own (so a looser form may be lower in it) and with the slab scaled to its own lattice, at 510 eV (570 for vdW-DF2). The free adsorbate is in a box, at Γ with 0.01 eV of smearing. The DFT code's cutoffs are the middle of a smooth edge, and its single points have its search for lower electronic states. The slab's runs have no spin.", "slab": "The slab was cut from the bulk crystal, with 4 atomic layers. The lowest 2 are held at the bulk's places. Its cell has 64 Ru, and one adsorbate on one side, which is 0.99 per nm².", "search": "The learned potential PET-MAD with D3 and another learned potential proposed poses from 208 starts and 24 further moves. DFT took a few steps in 13 trials, and went on to relax 5. The search was for the whole molecule, and didn't look for its reactions, whose products may lie much lower. Starts were put in contact, so a barrier may lie between the gas and a structure here.", "known_errors": "Against 16 measured energies of NH₃ and small organic molecules on Cu, Ag, Au and Pt, r²SCAN+rVV10 failed our check. It missed them by 0.22 eV on average (31% of their mean), always binding too strongly, and changes between like cases by 0.22 eV (42%). The other methods' errors in the energies were 11% in rev-vdW-DF2, 34% in vdW-DF2 and 55% in RPBE (4 cases). None of those adsorbates had Br. Against the RPA on its own structures, on Cu, Ru, Mo and TiN, r²SCAN+rVV10 bound molecules more strongly by 0.42 eV on average (44%, in 38 cases), and atoms and radicals by 0.45 eV (12%, in 17). rev-vdW-DF2 did so by 21% and 13%. In 70 random cases, two searches that were at least as thorough as this one differed by over 0.05 eV in five (by up to 1.2 eV, or about 50%), and in a sixth only one of them found a minimum with the molecule whole. So a lower structure is missed in a few per cent or more. In 25 cases, 1.3 to 2 times the area moved the energy by 0.02 eV on average (1%), and 0.19 at most. On ten metallic faces two more held layers moved CO's and O's energies by 0.06 eV on average (2%), and by 0.13 at most.", "adsorption_energy_eV": {"r²SCAN+rVV10": -0.59, "rev-vdW-DF2": -0.49, "vdW-DF2": -0.26, "RPBE": -0.01}, "agreement": "The 4 functionals agree on the sign. They span 0.58 eV, or 98% of r²SCAN+rVV10's value.", "lower_product_from_another_start": {"about": "So in r²SCAN+rVV10 the whole adsorbate is at best metastable. The barrier to this wasn't calculated and may be high, and other products may lie lower.", "binding": "It is split into Br (bonded to the surface's Ru) and H (bonded to the surface's Ru). Within the adsorbate 1 Br–H bond opened.", "energy_from_the_same_zero_eV": {"r²SCAN+rVV10": -2.94, "rev-vdW-DF2": -2.68, "vdW-DF2": -2.04, "RPBE": -2.03}}, "in_r²SCAN+rVV10": {"geometry": {"about": "A bond here is a distance within 0.4 Å of the sum of two covalent radii, or 0.3 Å with H.", "binding": "Its Br is bonded to 1 Ru of the surface.", "bonds_to_the_surface": {"adsorbate Br to surface Ru": {"ang": [2.63], "bond_index_ICOBI": [0.26]}}, "height_of_its_lowest_Br_over_the_outermost_Ru_ang": 2.67, "its_most_changed_bonds_free_and_adsorbed_ang": {"Br–H": [[1.418, 1.44]]}, "largest_move_in_the_slab_but_for_H_ang": {"Ru": 0.04}, "shortest_distance_to_its_periodic_images_ang": 9.57}, "parts_of_the_energy_eV": {"straining_the_slab": 0.04, "straining_the_adsorbate": 0.01, "joining_the_two_in_those_shapes": -0.64}, "rVV10's_term_within_the_whole_eV": -0.23, "bader_charges_e": {"net_on_the_adsorbate's_atoms": 0.07, "at_its_closest_bonds_before_and_after": {"adsorbate Br": [-0.13, -0.08], "surface Ru": [-0.06, 0.0]}}, "dipole_of_the_free_adsorbate_debye": 0.83, "work_function_clean_and_covered_eV": [5.15, 4.57], "d_band_centre_of_the_clean_site_from_the_fermi_level_eV": {"Ru": -1.59}, "vibrations": {"about": "Harmonic and unscaled. The slab is fixed but for atoms bonded to the adsorbate (unless 6.5 or more times as heavy as their partner), so some modes are partly the slab's. The zero-point change is with all of it fixed. The adsorbed list has only modes with over 12% of their kinetic energy on the adsorbate. Modes against the surface are rough, and those under 100 cm⁻¹ aren't listed.", "free_per_cm": [2640], "adsorbed_per_cm": [2407, 381], "change_of_zero_point_energy_on_adsorption_eV": 0.02}, "structure": {"about": "In Å, from the slab's nearest atom, with z along the outward normal.", "cell_ang": [[10.788, 0.0, 0.0], [-5.394, 9.343, 0.0], [0.0, 0.0, 23.0]], "adsorbate": ["Br 0.08 0.04 2.63", "H -1.11 -0.71 2.94"], "nearest_atoms_of_the_slab": ["Ru 0.00 0.00 0.00", "Ru -1.36 -2.36 -0.05", "Ru -2.72 0.00 -0.05", "Ru 2.73 0.01 -0.05", "Ru 1.37 2.36 -0.05", "Ru 1.36 -2.36 -0.05", "Ru -1.36 2.36 -0.05", "Ru -4.03 -2.33 -0.04", "Ru 1.36 0.78 -2.09", "Ru 0.01 -1.56 -2.09"]}}, "as_the_other_functionals_relaxed_it": {"rev-vdW-DF2": {"lattice_longer_by_percent": 0.5, "bond_from_its_Br_to_Ru_ang": 2.63}, "vdW-DF2": {"lattice_longer_by_percent": 3.6, "bond_from_its_Br_to_Ru_ang": 2.93}, "RPBE": {"lattice_longer_by_percent": 1.4, "bond_from_its_Br_to_Ru_ang": 2.78}}, "orbital_levels_from_the_vacuum_eV": {"about": "An empty level within 1.2 eV of the vacuum is left out.", "r²SCAN+rVV10": {"free_adsorbate": {"highest_filled": -7.74}}}, "runs_below": "They are those on the slab with its adsorbate, and any that ran out of memory. The references' had like inputs, and are left out with their warnings. The first steps were stopped after six on purpose, which the DFT code can call a failure.", "run_times": ["relaxations with a learned potential, and not DFT (66 atoms): 20 s on one shared H100.", "search for poses with the learned potential PET-MAD-S 1.6.0 and D3 (66 atoms): 529 s on 16 vCPUs (AMD EPYC).", "r²SCAN+rVV10 first steps from several poses in the DFT code, 4 runs (66 atoms): 257 to 531 s each on 8 vCPUs (AMD EPYC).", "r²SCAN+rVV10 relaxation, 2 runs (66 atoms): 148 to 349 s each on 8 vCPUs (AMD EPYC).", "r²SCAN+rVV10 forces at displaced structures, for vibrations, in the DFT code (66 atoms): 1,258 s on 8 vCPUs (AMD EPYC).", "r²SCAN+rVV10 single point, 2 runs (66 atoms): 434 to 749 s each on 8 vCPUs (AMD EPYC).", "rev-vdW-DF2 relaxation, 2 runs (66 atoms): 151 to 158 s each on 8 vCPUs (AMD EPYC, Intel Xeon).", "rev-vdW-DF2 single point, 2 runs (66 atoms): 81 to 140 s each on 8 vCPUs (AMD EPYC, Intel Xeon).", "vdW-DF2 relaxation, 2 runs (66 atoms): 129 to 200 s each on 8 vCPUs (AMD EPYC, Intel Xeon).", "vdW-DF2 single point, 2 runs (66 atoms): 109 to 112 s each on 8 vCPUs (AMD EPYC, Intel Xeon).", "RPBE relaxation, 2 runs (66 atoms): 68 to 172 s each on 8 vCPUs (AMD EPYC, Intel Xeon).", "RPBE single point, 2 runs (66 atoms): 81 to 102 s each on 8 vCPUs (AMD EPYC, Intel Xeon)."]}